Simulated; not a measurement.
{"formula": "SrCd2UO6", "space_group": "R3", "property": "relaxed structure and formation energy", "method": {"name": "r²SCAN", "program": "dft", "known_error": "On compounds of Pa to Cm in our tests, with or without rVV10, it missed over 50 measured formation enthalpies by 0.07 to 0.08 eV per atom and 147 volumes by 2.2% on average. Its competing phases and elements may have used any of our builds. Put on one zero, their energies agreed within 0.13 meV per atom in nine of ten, but about one magnetic run in fifty ended in another state."}, "notes": ["A learned potential took the relaxation's first steps, and DFT finished it. No distortion of lower symmetry was looked for, except any that an order of spins or orbitals brings, so the crystal may be unstable against one.", "The values with spin–orbit coupling rest on a further run, with no atom moved. All the others leave it out. With Pa to Cm we haven't tested the coupling's effect on the formation energy against measurement, and it can differ much between functionals and between programs.", "The hull is built from a list of measured and predicted phases of these elements, in the same method. Most of those were relaxed by a learned potential and then loosely by DFT, which in a few left the potential's cell as it was.", "In our tests the cohesive energies of Th to Cm missed by up to 1 eV per atom.", "A label such as Cd1 counts that element's sites, in the structure's order.", "Our list of phases has no other structure of this formula, so none was compared.", "Uranium has no stable isotope, so this crystal is radioactive.", "Where empty 5f levels set the gap, that in r²SCAN can be far narrower than a hybrid functional's, and we haven't tested it against measurement.", "With spin–orbit coupling a gap in r²SCAN is usually too narrow, so it needn't be nearer the real one than the gap without."], "values": {"formation_energy_eV_per_atom": -2.486, "energy_above_hull_meV_per_atom": 87, "cohesive_energy_eV_per_atom": 5.13, "band_gap_eV": 2.26, "gap_is_direct": false, "least_direct_gap_eV": 2.29, "density_g_per_cm3": 7.11, "volume_Å3_per_atom": 15.09, "magnetic_order": "none", "formation_energy_with_spin_orbit_eV_per_atom": -2.511, "band_gap_with_spin_orbit_eV": 2.01, "least_direct_gap_with_spin_orbit_eV": 2.04, "dimensions_of_bonding": 3, "is_polar": true, "nearest_neighbours_Å": {"U–O": 2.09, "Cd–O": 2.22, "Sr–O": 2.42}, "neighbours": {"Sr": "6 O (3 at 2.42 and 3 at 2.57 Å) [SrO₆ octahedron, angles 80 to 103°]", "Cd1": "6 O (3 at 2.22 and 3 at 2.49 Å) [CdO₆ octahedron, uneven bonds, angles 75 to 108°]", "Cd2": "6 O (3 at 2.23 and 3 at 2.52 Å) [CdO₆ octahedron, uneven bonds, angles 67 to 107°]", "U": "6 O (3 at 2.09 and 3 at 2.11 Å) [UO₆ octahedron, angles 83 to 97°]", "O1": "1 U at 2.11 Å, 2 Cd at 2.23 and 2.49 Å and 1 Sr at 2.57 Å", "O2": "1 U at 2.09 Å, 2 Cd at 2.22 and 2.52 Å and 1 Sr at 2.42 Å"}, "shortest_distances_of_other_pairs_Å": {"Cd–U": 3.28, "Sr–Cd": 3.31}, "lowest_mixture_of_other_formulas": [{"formula": "SrUO4", "space_group": "R-3m", "share_of_atoms": 0.6, "formation_energy_eV_per_atom": -3.451, "structure_is_from": "the Materials Project"}, {"formula": "CdO", "space_group": "Fm-3m", "share_of_atoms": 0.4, "formation_energy_eV_per_atom": -1.257, "structure_is_from": "the Materials Project"}], "energy_above_that_mixture_meV_per_atom": 87}, "structure": {"cell": {"a": 5.808, "c": 15.502}, "sites": [["Sr", "3a", 0, 0, 0], ["Cd", "3a", 0, 0, 0.2134], ["Cd", "3a", 0, 0, 0.7242], ["U", "3a", 0, 0, 0.5123], ["O", "9b", 0.0293, 0.3435, 0.1106], ["O", "9b", 0.0651, 0.6816, 0.2654]], "relaxed_in": "r²SCAN", "before_relaxation": {"source": "a calculated one from the Alexandria database", "space_group": "R3", "cell": {"a": 5.863, "c": 15.746}, "sites": [["Sr", "3a", 0, 0, 0], ["Cd", "3a", 0, 0, 0.2135], ["Cd", "3a", 0, 0, 0.7239], ["U", "3a", 0, 0, 0.5115], ["O", "9b", 0.0331, 0.3471, 0.1089], ["O", "9b", 0.0617, 0.6764, 0.2631]]}}, "notes_on_the_results": {"notes": ["Through its 6 O, Sr shares a face with 1 Cd, edges with 3 Cd, and corners with 3 Cd and 6 U. Through its 6 O, Cd1 shares a face with 1 Sr, edges with 3 U, and corners with 3 Sr and 6 Cd (Cd–O–Cd 122 to 132°). Through its 6 O, Cd2 shares a face with 1 U, edges with 3 Sr, and corners with 6 Cd (Cd–O–Cd 122 to 132°) and 3 U. Through its 6 O, U shares a face with 1 Cd, edges with 3 Cd, and corners with 6 Sr and 3 Cd.", "The formation energy is relative to fcc Sr (ferromagnetic in r²SCAN, unlike the real metal; the moments lower that metal by about 8 meV per Sr atom), hcp Cd, α-U and O₂ molecules.", "No moments survive from a start with parallel spins.", "The band gap is indirect, from the zone-boundary point k = (0.5, 0, 0.5) to Γ. The least direct gap lies at the zone-boundary point k = (0.5, 0, 0.5). Here k is in the reciprocal axes of the conventional cell."]}, "run_times": {"relaxation_and_ground_state": ["The learned potential PET-OMat, first guess at the structure, which DFT may not use (10 atoms): 7 s on 4 vCPUs (Intel Xeon).", "r²SCAN single point, 3 runs (10 atoms): from 11 s (50 k-points) to 30 s (320 k-points) on 4 vCPUs (Intel Xeon), summing to 63 s.", "r²SCAN relaxation (10 atoms, 4×4×4 k-mesh, 8 steps): 92 s on 4 vCPUs (Intel Xeon).", "r²SCAN single point with band energies, 2 runs (10 atoms, 4×4×4 k-mesh): 19 s (bands at 26 k-points) and 27 s (bands at 81 k-points) on 4 vCPUs (Intel Xeon).", "r²SCAN+SOC single point with band energies (10 atoms, 50 k-points, bands at 10 k-points): 34 s on 4 vCPUs (Intel Xeon).", "r²SCAN+SOC single point with band energies (10 atoms, 50 k-points, with a search for the band edges over many further k-points): 11 s on 16 vCPUs (Intel Xeon).", "Together these used 19 vCPU-minutes."]}}